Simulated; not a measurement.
{"formula": "Mg3Mo2Al18", "space_group": "Fd-3m", "property": "vacancy", "of": {"defect": "Al vacancy", "site": ["Al", "48f", 0.4837, 0.125, 0.125], "charge": 0}, "method": {"name": "r²SCAN supercell, relaxed in a fixed cell", "program": "dft", "known_error": "In 25 pure metals the vacancy's energy was 0.3 eV from the measured one on average and up to 1.1 eV off; no alloy or metallic compound was checked, and of magnetic compounds only two oxides, whose O vacancies were 0.3 and 0.9 eV too high."}, "notes": ["It is in a supercell of 92 atoms that repeats every 10.3 Å.", "In the compound the chemical potential of Al is at most its element's, and wherever it is lower, the vacancy costs less by as much.", "An element's sites are numbered in the order in which the structure lists them."], "structure": {"origin_choice": 2, "cell": {"a": 14.565}, "sites": [["Mg", "8a", 0.125, 0.125, 0.125], ["Mg", "16c", 0, 0, 0], ["Mo", "16d", 0.5, 0.5, 0.5], ["Al", "48f", 0.4837, 0.125, 0.125], ["Al", "96g", 0.0588, 0.0588, 0.3238]], "relaxed_in": "r²SCAN", "starting_structure": "a calculated one from the Materials Project"}, "values": {"formation_energy_with_its_atom_put_in_its_element_eV": 0.81, "the_same_with_no_atom_moved_eV": 1.16, "element_as": "fcc Al (space group Fm-3m)", "change_of_net_moment_muB": 0.0}, "ground_state": {"method": "r²SCAN", "program": "dft", "energy_above_hull_meV_per_atom": 0, "magnetic_order": "none"}, "notes_on_the_results": {"notes": ["Of the sites that DFT relaxed, the cheapest is Al1.", "Relaxing moves the nearest atoms: 2 Mo by 0.09 Å outwards; 10 Al by 0.09 Å inwards on average.", "A learned potential (PET-OMat) gave DFT its first guesses, and found no other low minimum by pushing the atoms around this vacancy. Also relaxed: Al2, 0.01 eV higher (its largest move is Al's 0.18 Å)."]}, "run_times": {"this_property": ["The learned potential PET-OMat, relaxations of a supercell with a vacancy (91 atoms, 2 defect positions): 30 s on 16 vCPUs (Intel Xeon).", "r²SCAN relaxation in a fixed cell, 3 runs (18 k-points): from 48 s (92 atoms, 4 steps) to 65 s (91 atoms, 5 steps) on 16 vCPUs (AMD EPYC), summing to 2.9 min.", "r²SCAN single point, 9 runs: from 21 s (46 atoms, 192 k-points) to 2.3 min (91 atoms, 96 k-points) on 16 vCPUs (AMD EPYC), summing to 11 min.", "r²SCAN single point (46 atoms, 36 k-points): 26 s on 4 vCPUs (AMD EPYC).", "Together these used 3.9 vCPU-hours.", "Its runs, timed or not, include those on the perfect crystal, but not any shared ones behind its element's energy."]}}